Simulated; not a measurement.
{"property": "core-level binding energies and their shifts (XPS)", "surface": "TiN(111), with a full layer of O in the places of the next N, and H on one O in three", "species": "NO (nitric oxide), adsorbed whole. Its O is bonded to 1 Ti of the surface; its N is bonded to 3 Ti of the surface. Within the slab 3 Ti–N and 2 Ti–O bonds opened.", "structure_from": "r²SCAN+rVV10 in our DFT code relaxed it, after a search with a learned potential. It's the lowest structure found in which the adsorbate stays whole, and its reactions, which may lead lower, weren't searched for. In that functional it lies at -2.15 eV from the clean slab and the free adsorbate.", "series": ["Core levels after adsorption of light diatomic gases on TiN(111), with a full layer of O in the places of the next N, and H on one O in three, changing the molecule", "Core levels after adsorption of NO on the metals, nitrides and oxides that meet in selective deposition, changing the surface", "Core levels after adsorption of NO on TiN(111), changing how the surface is ended"], "slab": "The slab was cut from the bulk crystal, with 7 atomic layers, of which 4 are Ti. The lowest 3 are held at the bulk's places. A held layer of O covers its back. Here its cell has 48 Ti, 37 N, 25 O and 4 H in all, on 0.93 nm², which makes 1.08 of the added species per nm². The full, ordered layer is an idealised ending.", "definition": "A binding energy is the energy that takes one electron out of that atom's core shell, with the other electrons relaxed and the nuclei held, as in the main line of an X-ray photoelectron spectrum (XPS). It counts from the Fermi level. For a shift from a gas, the clean face's work function is added. A shift is this line less the other, so that a positive one is a higher binding energy. Its initial-state part is the change in the depth of the shell's Kohn–Sham level without a hole, and its final-state part is the rest, which is negative where the hole is better screened. Satellites, multiplets and vibrations are left out.", "method": "Plane-wave PAW DFT in VASP 6.6.1, in r²SCAN, RPBE and PBEsol, all on that one structure, with a cutoff of 450 eV, real-space projectors, Gaussian smearing of 0.15 eV, a shifted 3×3 mesh, and the Coulomb kernel cut off across the vacuum. The PAW files are Ti_sv, N_GW, O and H. Each energy is the difference of two self-consistent total energies, with and without the hole (ΔSCF). The hole is spherical and has no spin, and the rest of the core is frozen. The runs have no spin. The electron goes to the Fermi level. Our own classical correction, for a charge and its mirror image with the calculated dipole, takes out the repulsion of the hole's periodic images. Charges are Bader's, from critic2, and count the hole's own. They're only a rough guide to a shift, since a hole makes its atom's basin swell, and the border between two atoms of one element moves easily. So a species' gain of Bader electrons overstates what the hole draws from the slab, most of all where its atom is bonded to the surface. A bond here is a distance within about 0.4 Å of the sum of two covalent radii.", "scale": "The calculation gives only differences, so each functional is made to match one measured line of each element, which no shift depends on: O 1s at 539.9 eV in H2O gas (as given by Ozaki et al., 2016); N 1s at 405.52 eV in NH3 gas (as given by Jana and Herbert, 2023); Ti 2p3/2 at 453.8 eV from the Fermi level in titanium (as given by the X-Ray Data Booklet).", "known_errors": "Our lab check was on faces of metals, clean and with atoms or small molecules. r²SCAN missed 19 measured shifts of the substrate's own top atoms by 0.07 eV on average, or 20% of their mean size (RPBE by 0.06 eV and PBEsol by 0.06 eV), and by 0.1 at most, and had the right sign in 15 of the 15 of 0.2 eV or more. It missed 34 binding energies by 0.20 eV on average, or 0.05% (RPBE by 0.26 eV and PBEsol by 0.27 eV), and by 0.7 at most. In a change of those from one species or surface to another it missed by 0.29 eV, or 23% of the changes' mean size. That met our own marks. It had no case like this one, with such a species on this sort of substrate, so these values' errors may be larger. The scale of Ti is set in a metallic crystal, and carries over to other materials less well. On such scales r²SCAN's binding energies of gases were off from measurements by -0.1 to +0.1 eV for Sn, -1.2 to -0.3 eV for Ti, -1.1 to -0.3 eV for Cr, +0.3 to +0.4 eV for Fe and +0.2 to +0.9 eV for Co (at most 0.3%), and no other element was tested. A distance between such a line and another element's has that error too, and shifts between like compounds should be surer. On the molecules by which we chose the PAW files, r²SCAN's shifts differed on average from those of all-electron PySCF, whose whole core relaxes, by 0.03 eV for O (2%; 8 molecules; 0.05 eV in the final-state part alone), 0.04 eV for N (1%; 8 molecules; 0.02 eV in the final-state part alone) and 0.09 eV for Ti (3%; 3 molecules; 0.10 eV in the final-state part alone). In tests on Al, Cu or Ru, a line moved by 0.02 eV on average and 0.07 at most with the holes twice as far apart, at the same coverage (6 holes, in PBEsol); by 0.01 eV on average and 0.02 at most with a finer k-mesh (6 holes, in PBEsol); by 0.04 eV on average and 0.14 at most with a cutoff of 600 eV and exact projectors (6 holes, in r²SCAN). At the top of a tall species the holes' distance moved one by 0.11 eV. No thicker slab of a metal was tested. No shift of a surface species from a free molecule was checked against measurements, and such a one also has the error of the face's vacuum level. The lines are for this coverage, and include the field of the species in the other cells. In three PBEsol tests outside metals, a quarter of the coverage moved a line by 0.14 to 0.37 eV, or 14 to 27% of the species' change to the vacuum level. A line also depends on its structure: bonds 0.02 Å shorter moved one molecule's Hf 4f by 0.22 eV.", "substrate": {"about": "Its own lines are of a hole in a supercell of 128 atoms of the bulk crystal, at the slab's calculated lattice. The scales' crystals have lattices of their own, so even a pure metal's line can differ a little from the one that sets its scale.", "binding_energy_eV": {"Ti 2p3/2": {"r²SCAN": 454.73, "RPBE": 454.75, "PBEsol": 454.76}, "N 1s": {"r²SCAN": 397.22, "RPBE": 397.22, "PBEsol": 397.43}}, "clean_face's_work_function_eV": {"r²SCAN": 3.48, "RPBE": 3.35, "PBEsol": 3.56}, "work_function_with_the_species_in_r²SCAN_eV": 4.03}, "lines": [{"line": "O 1s", "atom": "O1", "which_is": "O in NO, bonded to N, and to Ti of the surface", "atoms_like_it_with_itself": 1, "bond_lengths_ang": {"N": [1.42], "surface Ti": [1.86]}, "height_over_the_clean_face's_outermost_heavy_atom_ang": 1.5, "binding_energy_eV": {"r²SCAN": 530.91, "RPBE": 530.87, "PBEsol": 531.0}, "shifts": [{"from": "free H2O's O bonded to 2 H", "eV": {"r²SCAN": -5.51, "RPBE": -5.68, "PBEsol": -5.35}, "initial-state_part_in_r²SCAN_eV": -0.04, "final-state_part_in_r²SCAN_eV": -5.47}], "in_r²SCAN": {"bader_charge_without_and_with_the_hole_e": [-0.66, -0.46], "species'_gain_of_bader_electrons_with_the_hole": 0.74, "correction_for_the_hole's_images_already_included_eV": -0.02}}, {"line": "N 1s", "atom": "N2", "which_is": "N in NO, bonded to O, and to 3 Ti of the surface", "atoms_like_it_with_itself": 1, "bond_lengths_ang": {"O": [1.42], "surface Ti": [2.0, 2.0, 2.06]}, "height_over_the_clean_face's_outermost_heavy_atom_ang": 0.1, "binding_energy_eV": {"r²SCAN": 397.6, "RPBE": 397.55, "PBEsol": 397.77}, "shifts": [{"from": "the substrate's own line", "eV": {"r²SCAN": 0.38, "RPBE": 0.34, "PBEsol": 0.34}, "initial-state_part_in_r²SCAN_eV": 0.1, "final-state_part_in_r²SCAN_eV": 0.28}, {"from": "free NH3's N bonded to 3 H", "eV": {"r²SCAN": -4.44, "RPBE": -4.62, "PBEsol": -4.19}, "initial-state_part_in_r²SCAN_eV": 0.61, "final-state_part_in_r²SCAN_eV": -5.05}], "in_r²SCAN": {"bader_charge_without_and_with_the_hole_e": [-0.86, -0.82], "species'_gain_of_bader_electrons_with_the_hole": 0.78, "correction_for_the_hole's_images_already_included_eV": -0.01}}, {"line": "Ti 2p3/2", "atom": "Ti3", "which_is": "surface Ti bonded to 3 O, and to O and N of the species", "atoms_like_it_with_itself": 1, "bond_lengths_ang": {"O": [1.83, 1.89, 1.89], "species O": [1.86], "species N": [2.06]}, "height_over_the_clean_face's_outermost_heavy_atom_ang": 0.8, "binding_energy_eV": {"r²SCAN": 456.07, "RPBE": 455.93, "PBEsol": 455.87}, "shifts": [{"from": "the substrate's own line", "eV": {"r²SCAN": 1.34, "RPBE": 1.17, "PBEsol": 1.11}, "initial-state_part_in_r²SCAN_eV": 0.61, "final-state_part_in_r²SCAN_eV": 0.73}], "in_r²SCAN": {"bader_charge_without_and_with_the_hole_e": [2.2, 1.89], "correction_for_the_hole's_images_already_included_eV": 0.0}}, {"line": "Ti 2p3/2", "atom": "Ti4", "which_is": "surface Ti bonded to 2 O and 3 N, and to N of the species", "atoms_like_it_with_itself": 2, "bond_lengths_ang": {"O": [1.98, 2.0], "N": [2.09, 2.11, 2.21], "species N": [2.0]}, "height_over_the_clean_face's_outermost_heavy_atom_ang": -1.1, "binding_energy_eV": {"r²SCAN": 455.12, "RPBE": 455.06, "PBEsol": 455.04}, "shifts": [{"from": "the substrate's own line", "eV": {"r²SCAN": 0.39, "RPBE": 0.31, "PBEsol": 0.28}, "initial-state_part_in_r²SCAN_eV": 0.33, "final-state_part_in_r²SCAN_eV": 0.06}], "in_r²SCAN": {"bader_charge_without_and_with_the_hole_e": [1.99, 1.62], "correction_for_the_hole's_images_already_included_eV": 0.0}}], "agreement_of_the_functionals": {"shifts_whose_sign_they_agree_on": 5, "shifts_whose_sign_they_disagree_on": 0, "their_mean_span": "0.23 eV, or 9% of the shifts' mean size"}, "clean_face's_top_atoms'_binding_energies_in_r²SCAN_eV": ["O bonded to H and 3 Ti, 0.0 Å deep: 532.67", "Ti bonded to 3 O and 3 N, 1.1 Å deep: 455.04", "N bonded to 6 Ti, 2.3 Å deep: 397.35", "O bonded to 3 Ti, 0.1 Å deep: 530.14", "Ti bonded to 6 N, 3.6 Å deep: 454.60"], "structure": {"about": "In Å, with z along the outward normal. The atoms with lines are numbered, and the rest of the species and the slab's nearest atoms follow.", "cell_ang": [[10.347, 0.0, 0.0], [-5.174, 8.961, 0.0], [0.0, 0.0, 23.0]], "atoms": ["O1 0.00 0.00 0.00", "N2 -0.10 0.17 -1.41", "Ti3 0.87 -1.50 -0.67", "Ti4 -1.75 0.13 -2.53", "O 1.29 -2.22 0.95", "O 2.56 -1.33 -1.49", "O -0.12 -2.88 -1.49", "O -2.66 -1.36 -1.59", "Ti 0.78 1.58 -2.52", "O -2.68 1.64 -1.61", "N -1.00 -1.33 -3.83", "N -0.94 1.63 -3.77", "N -3.56 0.15 -3.79", "H 1.11 -1.92 1.84", "Ti -1.73 -2.74 -2.64", "Ti -0.06 0.12 -4.94", "Ti -1.76 3.07 -2.60", "O -0.07 3.14 -1.61", "O 2.51 1.63 -1.59", "N 1.66 0.21 -3.83", "Ti -4.32 -1.40 -2.59", "Ti -2.67 1.62 -5.01", "Ti -4.33 1.72 -2.59", "Ti -2.72 -1.33 -5.06", "H 2.49 -4.32 -0.49", "O 2.50 -4.32 -1.46", "Ti 0.72 -4.28 -2.63", "Ti 3.35 -2.75 -2.63"]}, "run_times": ["the ground state of a slab in VASP, in PBEsol and then RPBE and then r²SCAN (114 atoms): 1,860 s on 16 vCPUs (Intel Xeon).", "a core hole of a slab in VASP, in PBEsol and then RPBE and then r²SCAN, 4 runs (114 atoms): 1,963 to 2,852 s each on 16 vCPUs (AMD EPYC)."]}